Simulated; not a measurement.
{"formula": "CoO", "space_group": "Fm-3m", "property": "the electronic and static permittivities, Born charges and optical vibrations at Γ", "method": {"name": "the dielectric response, starting from the crystal as relaxed in r²SCAN+D3", "program": "our DFT code", "run_in": "PBEsol+U", "as_run": ["Perturbation theory here doesn't take r²SCAN+D3 with spin, so the crystal was relaxed again in PBEsol+U, with a U of 3.32 eV on Co. Its cell is then 1.3% smaller, and its gap on the k-mesh is 2.19 eV."], "in_general": "Perturbation theory gives the electronic permittivity and Born charges, without dispersion corrections. Where it can't take the ground state's functional, the crystal is relaxed in another. Harmonic vibrations give the ions' part. Against measurements, r²SCAN's electronic permittivity was typically 5% off (HSE06's 2%), at worst 31% high or 66% low, and the top frequency 3%. Across 120 crystals, r²SCAN's static permittivity was typically 4% off below 20, and 21% above. Our DFT code gives the electrons' response and force constants. A repeat uses VASP. Our own scripts take slopes where VASP gives only forces or Berry phases, impose symmetry and sum rules, find the modes, and apply Gonze and Lee's formulas.", "caveats": ["In our tests on other crystals, without a U, PBEsol's electronic permittivity was typically 10% above measurement, and more at narrow gaps."]}, "notes": ["Our DFT code calculated the response to a field and the vibrations at Γ by perturbation theory in PBEsol+U, for the relaxed crystal, in its magnetic order and averaged over that order's domains."], "caution": "Some of these results are doubtful; see the notes after them.", "structure": {"cell": {"a": 4.253}, "sites": [["Co", "4a", 0, 0, 0], ["O", "4b", 0.5, 0.5, 0.5]], "relaxed_in": "r²SCAN+D3", "starting_structure": "a measured one from the Crystallography Open Database"}, "values": {"electronic_permittivity": 6.57, "static_permittivity": 15.5, "refractive_index": 2.563, "birefringence": 0, "lowest_optical_vibration_at_Γ_in_cm⁻¹": 345, "highest_vibration_at_Γ_without_the_longitudinal_shift_in_cm⁻¹": 345, "highest_vibration_at_Γ_with_the_longitudinal_shift_in_cm⁻¹": 530}, "notes_on_the_results": {"notes": ["Perturbation theory here doesn't take r²SCAN+D3 with spin, so the crystal was relaxed again in PBEsol+U, with a U of 3.32 eV on Co. Its cell is then 1.3% smaller, and its gap on the k-mesh is 2.19 eV. In our tests on other crystals, without a U, PBEsol's electronic permittivity was typically 10% above measurement, and more at narrow gaps.", "Electronic permittivity ε∞, with the ions held: 6.57. Well below the gap and above the vibrations, the mean gives a refractive index of 2.563.", "Born charges in e, as means over directions: Co +2.27, O −2.27.", "Static permittivity, with the ions free and the cell held: 15.5. The ions' part comes from the vibration at 345 cm⁻¹, whose kinetic energy is 79% O and 21% Co.", "Optical vibrations at Γ, without the longitudinal shift, in cm⁻¹: 345* (×3). Those marked * are infrared-active. With the field that a long polar wave brings, the highest frequency in any direction is 530 cm⁻¹."], "on_the_method": {"caveats": ["D3's coefficients change steeply with this crystal's size, which may have given it a false cell, energy, modulus or magnetic order."]}}, "run_times": {"this_calculation": ["Our DFT code, PBEsol+U single point, 6 runs (4 atoms, spin-polarised): from 1 s (196 k-points, light settings) to 10 s (256 k-points) on 4 vCPUs (Intel Xeon), summing to 28 s.", "Our DFT code, PBEsol+U search for the lowest filling of the orbitals, 2 runs (4 atoms, 64 k-points, spin-polarised, light settings): 3 to 33 s each on 4 vCPUs (Intel Xeon).", "Our DFT code, PBEsol+U relaxation (4 atoms, 256 k-points, spin-polarised, 5 steps): 19 s on 4 vCPUs (Intel Xeon).", "Our DFT code, PBEsol+U single point with band energies, 3 runs (4 atoms, 1,323 k-points, spin-polarised): from 3 s (bands at 7 k-points) to 8 s (bands at 17 k-points) on 4 vCPUs (Intel Xeon), summing to 17 s.", "Our DFT code, PBEsol+U DFPT Γ-point phonons, permittivity and Born charges with their ground state (4 atoms, 392 k-points, 392-point k-mesh for the field's response in a reduced basis, spin-polarised): 6.0 min on 4 vCPUs (Intel Xeon).", "Together these used 31 vCPU-minutes."]}}